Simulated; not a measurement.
{"formula": "LiCu2SbS4", "space_group": "I-42m", "property": "lattice thermal conductivity", "of": {"temperature_K": 300}, "method": {"name": "the phonons' Boltzmann equation with three-phonon, four-phonon and isotope scattering, and wave-like tunnelling between branches, on forces from r²SCAN", "program": "The DFT code, phono3py 4.13 and FourPhonon 1.3, with our own scripts for the force constants", "known_error": "In our test of r²SCAN near 300 K on 44 crystals that are bonded in three dimensions, it lay typically 13% above single crystals' measured values and 50% above polycrystals', and one in ten was off by a factor of 2."}, "notes": ["The crystal is taken as perfectly ordered, and any mixing of its elements on one kind of site, as in a solid solution, would usually lower the conductivity, and greatly if their masses differ widely.", "The conductivity is a mean over directions, for the perfect lattice as it is at 0 K, whether or not that survives to this temperature.", "The force constants were fitted to the forces in 140 randomly displaced supercells, with Born charges found by perturbation theory with r²SCAN.", "The strongest bonds set the cubic forces' share, which says little of a loosely held atom.", "The carriers' medians are weighted by the heat that each mode carries, and that of the free path needn't be the product of the other two. These medians follow whichever modes still carry the heat, so more scattering can raise them.", "Branches are counted from the lowest at each wavevector.", "The phonons' mesh has 1,210 wavevectors, and a listed mode's share of the heat is that of all its equivalent wavevectors together. The modes nearest Γ also stand for the longer waves that the mesh misses, so their shares, and those of the lowest frequencies, depend on the mesh. The four-phonon rates are sampled at random, so the lifetime and share of a mode that is scattered mostly that way can be far off.", "Tunnelling between branches is in the conductivity, and is left out of the shares of the heat and of the medians.", "Wavevectors q are in the reciprocal axes of the conventional cell.", "The values leave out spin–orbit coupling.", "The remaining notes are on the crystal's structure and ground state.", "r²SCAN puts Cu's and Ag's filled d levels too high, so such a compound's gap is typically 0.6 to 1.1 eV too narrow, and can close."], "values": {"conductivity_W_per_m_K": 4.7, "conductivity_by_axis_W_per_m_K": {"a": 4.7, "b": 4.7, "c": 4.9}, "isotopically_pure_conductivity_W_per_m_K": 4.8, "conductivity_in_100_nm_grains_W_per_m_K": 2.2, "conductivity_by_axis_within_one_100_nm_grain_W_per_m_K": {"a": 2.2, "b": 2.2, "c": 2.2}, "frequency_below_which_heat_is_carried_in_100_nm_grains_cm-1": {"50%": 44, "90%": 77}, "percent_of_heat_by_the_lowest_three_branches_in_100_nm_grains": 87, "lattice_thermal_diffusivity_mm2_per_s": 2.6, "isochoric_heat_capacity_MJ_per_m3_K": 1.86, "heat_carriers": {"median_free_path_nm": 120, "median_speed_km_per_s": 2.4, "median_lifetime_ps": 41, "percent_of_heat_capacity_that_carries_half_the_heat": 0.34}, "frequency_below_which_heat_is_carried_cm-1": {"50%": 33, "90%": 61}, "percent_of_heat_by_frequency_cm-1": {"0 to 20": 21, "20 to 30": 25, "30 to 40": 21, "40 to 50": 14, "50 to 60": 8, "60 to 70": 5, "70 to 80": 2, "over 80": 4}, "percent_of_heat_by_branch": {"1": 37, "2": 32, "3": 25, "4": 1, "5": 1, "6": 1, "7 to 24": 3}, "modes_that_carry_the_most_heat": [{"branch": 1, "at": "q = (1/11, 0, 0)", "equivalent_wavevectors": 4, "frequency_cm-1": 15, "speed_km_per_s": 2.7, "lifetime_ps": 230, "percent_of_heat": 5.5}, {"branch": 3, "at": "q = (1/11, 0, 0)", "equivalent_wavevectors": 4, "frequency_cm-1": 23, "speed_km_per_s": 4.1, "lifetime_ps": 90, "percent_of_heat": 4.9}, {"branch": 2, "at": "q = (1/11, 0, 0)", "equivalent_wavevectors": 4, "frequency_cm-1": 16, "speed_km_per_s": 2.8, "lifetime_ps": 200, "percent_of_heat": 4.9}, {"branch": 3, "at": "q = (0, 0, 1/5)", "equivalent_wavevectors": 2, "frequency_cm-1": 29, "speed_km_per_s": 4.5, "lifetime_ps": 110, "percent_of_heat": 4.1}, {"branch": 3, "at": "q = (1/11, 0, 1/5)", "equivalent_wavevectors": 8, "frequency_cm-1": 40, "speed_km_per_s": 4.4, "lifetime_ps": 36, "percent_of_heat": 4.1}, {"branch": 1, "at": "q = (1/11, 0, 1/5)", "equivalent_wavevectors": 8, "frequency_cm-1": 16, "speed_km_per_s": 2.0, "lifetime_ps": 170, "percent_of_heat": 4.0}, {"branch": 2, "at": "q = (1/11, 0, 1/5)", "equivalent_wavevectors": 8, "frequency_cm-1": 25, "speed_km_per_s": 2.8, "lifetime_ps": 77, "percent_of_heat": 3.6}, {"branch": 3, "at": "q = (1/11, 1/11, 0)", "equivalent_wavevectors": 4, "frequency_cm-1": 37, "speed_km_per_s": 4.4, "lifetime_ps": 45, "percent_of_heat": 2.5}], "heat_capacity_weighted_anharmonic_linewidth_percent_of_frequency": 3.6, "cubic_forces_at_classical_thermal_displacements_percent_of_harmonic": 24, "four_phonon_percent_of_heat_carrying_phonons_scattering": 16, "tunnelling_percent_of_conductivity": 3}, "structure": {"cell": {"a": 5.489, "c": 10.668}, "sites": [["Li", "2a", 0, 0, 0], ["Cu", "4d", 0, 0.5, 0.25], ["Sb", "2b", 0, 0, 0.5], ["S", "8i", 0.2471, 0.2471, 0.3649]], "relaxed_in": "r²SCAN", "starting_structure": "a calculated one, made by putting other elements into a structure from the Materials Project or the Crystallography Open Database and relaxing it with the learned potential PET-OMat"}, "ground_state": {"method": "r²SCAN", "program": "dft", "energy_above_hull_meV_per_atom": 14, "magnetic_order": "none"}, "notes_on_the_results": {"notes": ["The conductivity would be 20% higher without four-phonon scattering, and unchanged in the relaxation-time approximation.", "Our own correction for the longest sound waves, which phono3py's mesh samples poorly, gives 18% of the conductivity.", "The grains' walls are taken to scatter every phonon. The conductivity in grains includes 0.14 W/(m K) of tunnelling, which was calculated again with the walls' scattering added to the modes' widths. The values by axis within one grain include tunnelling.", "By the fitted force constants, the lowest optical mode at Γ is 77 cm⁻¹, moving the atoms mostly perpendicular to c, with 45% of its kinetic energy on Cu, 26% on Sb and 26% on S; and the lowest mode of the waves that double the cell, at q = (1/2, 0, 1/2), is 52 cm⁻¹, with 43% of its kinetic energy on Cu, 35% on Sb and 22% on S. A mode can be low because its atoms are heavy, so these shares needn't show which atom is held most loosely.", "A separate calculation of its harmonic spectrum, by frozen waves, found no imaginary mode at its own wavevectors."]}, "run_times": {"this_property": ["Drawing of randomly displaced supercells: 1 s on 4 vCPUs (AMD EPYC).", "r²SCAN single point, 144 runs: from 6 s (24 atoms, 32 k-points) to 52 s (24 atoms, 108 k-points) on 16 vCPUs, summing to 51 min.", "r²SCAN DFPT permittivity and Born charges with their ground state (8 atoms, 245 k-points, further k-points of its own for the field's response): 95 s on 4 vCPUs (Intel Xeon 6975P-C).", "phono3py and FourPhonon, phonon Boltzmann transport with three-phonon scattering and randomly sampled four-phonon processes, after a fit of force constants to given forces (8 atoms, 1,210 three-phonon q-points): 2.8 min on 16 vCPUs (AMD EPYC).", "Together these used 14 vCPU-hours."]}}